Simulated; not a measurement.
{"formula": "B2S3", "space_group": "R-3c", "property": "one free layer's structure and bands, and the energy to peel it off the crystal", "method": {"name": "r²SCAN+rVV10, with HSE06 for the gap that is marked so", "program": "dft", "known_error": "In our tests its exfoliation energies lay within the wide scatter of measurements for three crystals and 35% under the one measurement for a fourth, the gaps of 11 monolayers were on average a fifth narrower than tunnelling spectra give on a substrate (which itself narrows them), and the ionisation energies of three dichalcogenides were within 0.15 eV of the usual values on a substrate, so that with the narrow gaps their affinities came out 0.4 to 0.6 eV too large, while wide-gap BN's ionisation energy was 1.5 eV too small. Those tests were all without HSE06."}, "notes": ["The layer's values leave out spin–orbit coupling.", "The shortest contact between the crystal's layers is B–B.", "The layer was relaxed with about 14 Å of vacuum between its images, keeping its symmetry, and wasn't tested for distortions or unstable vibrations. Its cell is converged to about 0.3% by its stress, with any steps made between relaxations in fixed cells.", "The space group and the ground state are the bulk crystal's, as are the sizes of the errors in the later notes, though their warnings about the method hold for the layer too.", "The remaining notes are on the crystal's structure and ground state.", "The gap in r²SCAN+rVV10 is typically 20 to 30% too narrow, by our tests."], "caution": "Some of these results are doubtful; see the notes after them.", "values": {"exfoliation_energy_meV_per_Å2": 16.7, "exfoliation_energy_meV_per_atom": 86, "layer_band_gap_eV": 2.15, "layer_gap_is_direct": true, "layer_valence_top_at": "Γ", "layer_conduction_bottom_at": "Γ", "layer_band_gap_hse06_eV": 2.84, "layer_ionisation_energy_eV": 6.6, "layer_electron_affinity_eV": 4.44, "layer_magnetic_order": "none", "layer_thickness_between_outermost_nuclei_Å": 0.0, "layer_strain_when_freed_percent": 0.0, "layer_spacing_in_the_crystal_Å": 3.49, "shortest_contact_between_layers_Å": 3.51}, "structure": {"free_layer": {"layer_group_in_its_standard_setting": "p-62m", "cell": {"a": 5.438, "b": 5.438, "gamma": 120.0}, "columns": ["element", "x", "y", "height_Å"], "atoms": [["B", 0.3333, 0.6667, 0.0], ["B", 0.6667, 0.3333, 0.0], ["S", 0.0, 0.6689, 0.0], ["S", 0.3311, 0.3311, 0.0], ["S", 0.6689, 0.0, 0.0]], "relaxed_in": "r²SCAN+rVV10"}, "bulk_crystal": {"cell": {"a": 5.438, "c": 20.955}, "sites": [["B", "12c", 0, 0, 0.0838], ["S", "18e", 0.3309, 0, 0.25]], "relaxed_in": "r²SCAN+rVV10", "starting_structure": "a calculated one from the Open Quantum Materials Database"}}, "ground_state": {"method": "r²SCAN+rVV10", "program": "dft", "energy_above_hull_meV_per_atom": 79, "magnetic_order": "none"}, "notes_on_the_results": {"notes": ["Where the edges lie is less sure than the gap, since other valleys may come close.", "In HSE06, by the DFT code, at the same positions and without spin–orbit coupling, the layer's gap is 2.84 eV, direct or nearly so. The crystal's gap in HSE06 is 2.13 eV.", "The remaining notes are on the crystal's structure and ground state.", "The crystal lies 79 meV per atom above another structure of this formula, a measured one (COD 1510827) in space group P2_1/c."]}, "run_times": {"this_property": ["r²SCAN+rVV10 single point, 6 runs: from 4 s (5 atoms, 25 k-points, cell with vacuum) to 9 s (10 atoms, 100 k-points) on 4 vCPUs (AMD EPYC), summing to 38 s.", "r²SCAN+rVV10 relaxation in a fixed cell, 2 runs (5 atoms, 25 k-points, cell with vacuum, 4 steps): 7 s each on 4 vCPUs (AMD EPYC).", "r²SCAN+rVV10 single point with band energies, 2 runs (5 atoms, 25 k-points, cell with vacuum): 5 s (bands at 12 k-points) and 9 s (bands at 38 k-points) on 4 vCPUs (AMD EPYC).", "HSE06 single point (5 atoms, 50 k-points, cell with vacuum): 9 s on 16 vCPUs (AMD EPYC).", "HSE06 single point with band energies (10 atoms, 108 k-points, bands at 1 k-point): 9 s on 16 vCPUs (AMD EPYC).", "Together these used 9.2 vCPU-minutes."]}}